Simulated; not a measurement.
{"formula": "Rb2LiSb", "space_group": "Cmcm", "property": "refractive index and optical absorption", "method": {"name": "r²SCAN+rVV10 by independent particles, moved to HSE06's gap, without excitons, local fields, phonons or spin–orbit coupling", "program": "dft", "known_error": "In our tests on 54 crystals with direct gaps over 1.2 eV, it missed the refractive index measured below the gap by 3% on average, while Abbe numbers were about a quarter too high, and absorption near the edge was often only half the measured."}, "notes": ["If p, d or f levels of Sb form a band edge, spin–orbit coupling mixes them, which can brighten a weak or forbidden transition, though not one that parity forbids.", "The onsets share the error of HSE06's gap. In our tests on 150 semiconductors to which it gave 1 to 4 eV, HSE06 missed the measured gap by 0.3 eV on average, and was up to about 1 eV too narrow in ionic ones.", "The remaining notes are on the crystal's structure and ground state.", "The gap in r²SCAN+rVV10 is typically 20 to 30% too narrow, by our tests."], "caution": "Some of these results are doubtful; see the notes after them.", "values": {"refractive_index_at_long_wavelengths": 2.45, "electronic_permittivity": 6.01, "refractive_index_at_589_nm": 3.14, "refractive_index_at_589_nm_by_polarisation": {"along a": 3.09, "along b": 3.16, "along c": 3.18}, "birefringence_at_long_wavelengths": 0.061, "birefringence_at_589_nm": 0.088, "abbe_number": null, "onset_of_direct_absorption_at_1_per_μm_eV": 1.65, "onset_above_band_gap_eV": 0.27, "onset_of_direct_absorption_at_10_per_μm_eV": 2.32, "direct_absorption_at_589_nm_per_μm": 5.8, "efficiency_of_an_ideal_solar_cell_0.5_μm_thick_by_direct_absorption_percent": 23.8}, "structure": {"cell": {"a": 10.976, "b": 8.736, "c": 6.449}, "sites": [["Rb", "8g", 0.1672, 0.366, 0.25], ["Li", "4a", 0, 0, 0], ["Sb", "4c", 0, 0.7555, 0.25]], "relaxed_in": "r²SCAN+rVV10", "starting_structure": "a calculated one, made by putting other elements into a structure from the Materials Project or the Crystallography Open Database and relaxing it with the learned potential PET-OMat"}, "ground_state": {"method": "r²SCAN+rVV10", "program": "dft", "energy_above_hull_meV_per_atom": 1, "magnetic_order": "none"}, "notes_on_the_results": {"notes": ["Every transition is moved up by 0.19 eV, which makes the least direct gap 1.56 eV, as in HSE06. The band gap in HSE06 is 1.38 eV, and without phonons nothing is absorbed between the two.", "The transition across r²SCAN+rVV10's least direct gap, at Γ, is forbidden or nearly so: its Kane energy 2|p|²/m is under 0.01 eV. The first transition at that point whose mean Kane energy is 1 eV or more lies 0.07 eV higher.", "The polarisations' onsets lie close together: their spread, from where one reaches 1 per μm to where all do, is 0.05 eV.", "Up to 9 eV, the mean ε₂, smoothed by 0.1 eV, has peaks of 12 at 2.7 eV and 3.4 at 5.0 eV.", "Light of 589 nm lies above the direct gap, so the index there is the real part of a complex one, which we haven't tested and which can change fast with the wavelength. The mean index rises by 0.9578 from 656 to 486 nm, for an Abbe number of 2.2, which doesn't count, since the crystal absorbs at or near those wavelengths.", "Sunlight (AM1.5G) offers 33.8 mA/cm² above the band gap of 1.38 eV, of which a film 500 nm thick on a mirror, with no reflection at its front, absorbs 24.1 by direct transitions. With only the radiative loss of a perfect absorber with that gap, a film's efficiency would be 23.8%.", "Spin–orbit coupling, which is left out, narrows the least direct gap by 0.11 eV, and may move the onsets by as much."]}, "run_times": {"this_property": ["HSE06 single point with band energies (8 atoms, 54 k-points, bands at 5 k-points): 20 s on 16 vCPUs (AMD EPYC).", "r²SCAN+rVV10 single point with independent-particle optics (8 atoms, 75 k-points, 89 bands, k·p interpolation between the k-points): 62 s on 4 vCPUs (Intel Xeon).", "r²SCAN+rVV10 single point with independent-particle optics (8 atoms, 75 k-points, 1 k-point for the optics, 15 empty bands): 17 s on 4 vCPUs (Intel Xeon).", "Together these used 11 vCPU-minutes."]}}